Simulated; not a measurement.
{"formula": "CuV2S4", "space_group": "Fd-3m", "property": "the elastic constants, and the bulk, shear and Young's moduli, in HSE06+D3", "method": {"name": "small strains in HSE06, starting from the crystal as relaxed in HSE06+D3", "program": "dft", "run_in": "HSE06+D3", "as_run": ["There are no reliable elastic constants in HSE06+D3. By its stresses some strain costs next to nothing, or lowers the energy. That shows little in a magnet with next to no gap, since in our tests this calculation made 3 of 14 such crystals seem unstable, bcc Fe and fcc Ni among them."], "in_general": "The crystal is relaxed in HSE06, with D3 dispersion if its ground state is in HSE06+D3 or has layers, chains or molecules, and strained slightly along each independent direction, in its magnetic order. Each cell's atoms are relaxed on a coarse k-mesh, and r²SCAN's change of stress on a fine one corrects for that, except in magnetic, correlated or nearly gapless insulators. The moduli are Hill's means at 0 K. The DFT code relaxes the crystal and each strained cell's atoms, and gives the stresses. Our own scripts combine them and fit the constants.", "caveats": ["Those differ slightly, which adds to the error of any difference between the runs, and can by itself fail a check."]}, "caution": "Some of these results are doubtful; see the notes after them.", "values": {"bulk_modulus_in_HSE06+D3_in_GPa": null, "shear_modulus_in_HSE06+D3_in_GPa": null, "Young's_modulus_in_HSE06+D3_in_GPa": null}, "structure": {"origin_choice": 2, "cell": {"a": 9.769}, "sites": [["Cu", "8a", 0.125, 0.125, 0.125], ["V", "16d", 0.5, 0.5, 0.5], ["S", "32e", 0.2561, 0.2561, 0.2561]], "relaxed_in": "HSE06+D3", "starting_structure": "a calculated one from the Materials Project"}, "notes_on_the_results": {"notes": ["There are no reliable elastic constants in HSE06+D3. By its stresses some strain costs next to nothing, or lowers the energy. That shows little in a magnet with next to no gap, since in our tests this calculation made 3 of 14 such crystals seem unstable, bcc Fe and fcc Ni among them.", "A linear fit to the stresses all the same gives, in GPa, C₁₁ = 89.1, C₁₂ = 107, C₄₄ = 40.0 (atoms relaxed under strains of about 2%, averaged over magnetic domains). By those the crystal would be mechanically unstable. These numbers may be far off, and don't count as results."]}, "run_times": {"this_calculation": ["r²SCAN+rVV10 relaxation in a fixed cell for the elastic constants, 5 runs (14 atoms, 9×9×9 k-mesh, spin-polarised): from 4.8 min (5 steps) to 13 min (4 steps) on 16 vCPUs, summing to 36 min.", "r²SCAN+rVV10 relaxation in a fixed cell for the elastic constants, with its SCF unconverged (14 atoms, 9×9×9 k-mesh, spin-polarised): 7.8 min on 16 vCPUs (Intel Xeon).", "HSE06+D3 relaxation in a fixed cell for the elastic constants, 5 runs (14 atoms, 3×3×3 k-mesh, spin-polarised, 4 steps): 6.7 to 29 min each on 16 vCPUs, summing to 79 min.", "r²SCAN+rVV10 single point for the elastic constants, 9 runs (14 atoms, spin-polarised): from 17 s (3×3×3 k-mesh) to 32 s (50 k-points) on 4 vCPUs (Intel Xeon), summing to 3.6 min.", "r²SCAN+rVV10 single point for the elastic constants, 5 runs (14 atoms, 9×9×9 k-mesh, spin-polarised): 54 s to 20 min each on 16 vCPUs, summing to 30 min.", "r²SCAN+rVV10 single point for the elastic constants, with its SCF unconverged (14 atoms, 9×9×9 k-mesh, spin-polarised): 7.6 min on 16 vCPUs (Intel Xeon).", "HSE06+D3 single point for the elastic constants, 4 runs (14 atoms, 50 k-points, spin-polarised): 17 to 37 min each on 16 vCPUs, summing to 1.7 h.", "Together these used 71 vCPU-hours."]}}